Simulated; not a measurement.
{"formula": "NiSc2SnO6", "space_group": "R3", "property": "effective masses", "method": {"name": "r²SCAN+U without spin–orbit coupling or phonons, as the bare bands' conductivity masses, averaged over each edge's carriers at 300 K", "program": "The DFT code and BoltzTraP2 26.3.1"}, "notes": ["A carrier's mass is the harmonic mean over directions.", "The distance to the next band is the least at one k-point, among the states within 0.1 eV of the edge.", "The moments are held in their order, which a real crystal may have lost at 300 K. Another order, even of nearly the same energy, can halve or double a heavy mass.", "These masses can depend strongly on the U, and with the same U two codes differed by a quarter in one of our tests. Real carriers in such a crystal may hop as small polarons, which are left out.", "The remaining notes are on the crystal's structure and ground state.", "In our tests on oxides of divalent Mn or Ni, the gap in r²SCAN with a U was mostly too narrow, by up to 1.8 eV.", "r²SCAN+U can choose the wrong magnetic order, or give one to a crystal that really has none."], "caution": "Some of these results are doubtful; see the notes after them.", "values": {"electron_mass_mₑ": 0.55, "electron_masses_by_direction_mₑ": {"in the ab plane": 0.58, "along c": 0.51}, "electron_density_of_states_mass_mₑ": 0.54, "effective_density_of_conduction_states_at_300_K_per_cm3": 9.8e+18, "distance_to_the_next_conduction_band_of_its_spin_eV": 0.46, "hole_mass_mₑ": 9.5, "hole_masses_by_direction_mₑ": {"in the ab plane": 12, "along c": 6.7}, "hole_density_of_states_mass_mₑ": 18, "effective_density_of_valence_states_at_300_K_per_cm3": 1.9e+21, "distance_to_the_next_valence_band_of_its_spin_eV": 0.0}, "structure": {"cell": {"a": 5.283, "c": 14.205}, "sites": [["Ni", "3a", 0, 0, 0], ["Sc", "3a", 0, 0, 0.2093], ["Sc", "3a", 0, 0, 0.7071], ["Sn", "3a", 0, 0, 0.4995], ["O", "9b", 0.0036, 0.7041, 0.6002], ["O", "9b", 0.0086, 0.3076, 0.1015]], "relaxed_in": "r²SCAN+U (U = 2.4 eV on Ni)", "starting_structure": "a calculated one from the Alexandria database"}, "ground_state": {"method": "r²SCAN+U", "program": "dft", "energy_above_hull_meV_per_atom": 59, "magnetic_order": "antiferromagnetic"}, "notes_on_the_results": {"notes": ["The magnetic cell is twice as large as the crystal's primitive cell. That folds the bands, so the next band can be the same one, brought from another wavevector."], "on_the_method": {"known_error": "We have no test on magnets or on bands as narrow as its holes', whose masses depend strongly on the functional and the U, and whose real carriers often hop as small polarons."}}, "run_times": {"this_property": ["r²SCAN+U single point with band energies, 6 runs (20 atoms, 196 k-points, spin-polarised): from 19 s (bands at 1 k-point) to 81 s (bands at 320 k-points) on 16 vCPUs (AMD EPYC), summing to 5.7 min.", "BoltzTraP2, band interpolation and Boltzmann transport (20 atoms, 10 bands, 359 irreducible k-points): 11 s on 4 vCPUs (AMD EPYC).", "Together these used 91 vCPU-minutes."]}}